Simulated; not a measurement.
{"material": "amorphous C₉₄Si₆ at 3.417 g/cm³", "family": "covalent amorphous films", "design": {"base": "C", "second": "Si", "second_percent": 6, "third": null, "third_percent": 0, "fourth": null, "fourth_percent": 0, "packing": 104}, "nominal_atomic_percent": {"C": 94.0, "Si": 6.0}, "method": "One cell of this glass, which learned potentials quenched from the melt and DFT then relaxed. One cell's values scatter about the glass's. Springs hindered gas molecules from forming while it was hot, and where there is Si they also hinder any O from bonding to C or H. The density is an input. So fast a quench leaves far more dangling bonds than a real film has, and the composition may really crystallise or unmix. VASP then calculated the cells in r²SCAN+rVV10 at one k-point, without spin. A cell counts as relaxed if no force is over 0.15 eV/Å. A learned potential proposes how the ions follow a strain or a field, and directions in which it slides are pinned. That can leave one cell's modulus a fifth too high. The moduli are Voigt's averages, an upper bound. Neighbours are counted within 0.4 Å of the sum of their covalent radii but not across four-membered rings, and their means are over the atoms other than hydrogen. The mean bond length averages each kind of bond's median, and leaves out bonds to hydrogen. The formation energy is from the elements' crystals and molecules, whose runs had their own cutoff and k-meshes, with no correction. The electrons' responses are plain r²SCAN's. The spectrum is of independent electrons on a finer mesh, with the empty bands raised by HSE06's shift. The index is at 633 nm, from ε∞ in a finite field, with that spectrum's dispersion. A defect's absorption can pull a cell's index below √ε∞.", "check_against_measurements": {"summary": "Against measurements on deposited films, at their measured densities, this method's mean error, and its root-mean-square error in a change, were: Young's modulus 15% high and 31% (9 cases, and 4 with no value); index 31% high and 76% (10 cases, and 7 with no value); dielectric constant κ 4% low and 23% (13 cases, and 1 with no value). Over amorphous materials of all sorts, they were 1% high and 2% for 50 bond lengths, and 1% high and 13% for 53 coordination numbers. The index did no better than predicting no change. No formation energy or thermal conductivity was compared.", "properties": {"Young's modulus": {"bar": "missed, with an error in a change of 31%, against a bar of 22% and 143% for predicting no change", "least_change_taken_as_resolved": "37%"}, "dielectric constant κ": {"bar": "missed, with an error in a change of 23%, against a bar of 15% and 40% for predicting no change", "least_change_taken_as_resolved": "27%"}, "mean bond length": {"bar": "missed, with an error in a change of 2.7% among films, against a bar of 2% and 22% for predicting no change", "least_change_taken_as_resolved": "4%"}, "mean coordination number": {"bar": "missed, with an error in a change of 13% (15% among films), against a bar of 10% and 69% for predicting no change", "least_change_taken_as_resolved": "17%"}}, "failed": {"refractive index": "an error in a change of 76%, against a bar of 3.5% and 18% for predicting no change"}}, "atoms_in_the_cell": {"C": 94, "Si": 6}, "density_g_per_cm3": 3.417, "youngs_modulus_gpa": 834.51, "mean_coordination": 4.0, "mean_bond_length_angstrom": 1.589, "formation_energy_ev_per_atom": 0.598, "pressure_gpa": 15.633, "static_dielectric_constant": 8.984, "refractive_index": 2.762, "bulk_modulus_gpa": 397.007, "shear_modulus_gpa": 362.936, "electronic_dielectric_constant": 7.713, "hse06_gap_between_levels_at_gamma_ev": 1.045, "failures": [], "structure_from_the_learned_potential": {"cubic_cell_side_angstrom": 8.575, "positions_angstrom": {"C": [[0.772, 1.765, 7.433], [4.503, 8.215, 1.848], [3.37, 2.305, 0.414], [5.917, 7.143, 4.656], [4.646, 2.06, 1.472], [6.844, 3.75, 0.842], [2.437, 3.379, 4.71], [7.161, 2.38, 4.492], [1.568, 7.812, 1.206], [2.494, 8.122, 4.933], [6.445, 3.212, 6.485], [6.259, 5.937, 5.469], [6.847, 2.318, 0.303], [7.625, 2.716, 3.064], [4.723, 6.512, 3.602], [4.947, 0.755, 8.183], [5.846, 8.449, 7.225], [6.382, 4.709, 4.597], [3.813, 5.928, 5.817], [0.4, 3.454, 3.313], [3.22, 7.296, 5.853], [0.803, 1.413, 4.633], [4.928, 3.257, 2.358], [3.101, 1.279, 3.15], [5.871, 4.808, 0.158], [3.897, 4.24, 1.742], [3.357, 7.762, 7.102], [2.629, 4.781, 4.017], [5.184, 5.913, 6.529], [5.597, 6.008, 2.424], [6.844, 0.238, 3.017], [4.801, 5.347, 1.242], [7.056, 2.495, 7.429], [3.683, 7.333, 2.814], [4.149, 7.179, 8.208], [7.269, 7.812, 4.101], [1.493, 3.353, 2.241], [1.329, 3.157, 6.98], [0.754, 1.926, 0.374], [0.789, 7.699, 7.338], [2.571, 0.175, 0.5], [3.869, 1.574, 5.37], [1.217, 5.581, 4.357], [7.929, 1.341, 2.483], [6.489, 3.654, 2.317], [7.312, 0.147, 7.535], [8.194, 4.227, 0.601], [1.939, 1.836, 2.357], [7.967, 1.541, 6.894], [5.053, 4.647, 7.413], [0.322, 4.875, 3.425], [1.006, 2.968, 4.608], [4.008, 5.355, 4.467], [3.74, 5.964, 0.309], [1.286, 8.214, 2.729], [5.527, 6.977, 7.617], [7.697, 8.566, 0.407], [0.525, 5.217, 5.766], [2.568, 4.527, 2.499], [2.661, 3.473, 6.219], [4.419, 0.972, 2.465], [4.041, 8.353, 0.518], [0.292, 3.729, 5.75], [5.106, 0.887, 4.976], [5.534, 0.884, 3.456], [8.016, 1.373, 0.945], [0.767, 1.033, 3.024], [2.139, 1.532, 0.93], [0.791, 3.427, 0.796], [2.745, 0.403, 7.578], [6.595, 6.092, 8.346], [2.98, 4.961, 6.673], [5.056, 3.565, 6.352], [4.965, 4.169, 4.761], [5.894, 8.455, 5.673], [3.721, 4.787, 7.93], [7.275, 3.578, 5.344], [3.427, 2.308, 4.219], [7.979, 1.313, 5.31], [5.636, 1.603, 0.553], [7.984, 5.599, 2.698], [6.605, 5.013, 3.002], [2.681, 8.287, 3.484], [1.658, 4.005, 8.353], [5.772, 2.031, 4.259], [4.737, 3.015, 3.856], [3.177, 3.759, 0.274], [0.359, 7.645, 0.303], [7.436, 8.516, 5.368], [3.878, 2.496, 6.512], [3.741, 1.594, 7.709], [1.719, 0.57, 5.469], [1.488, 0.517, 6.929], [8.012, 7.759, 6.64]], "Si": [[1.484, 5.752, 7.262], [8.131, 6.0, 0.737], [0.232, 6.977, 3.579], [7.634, 6.001, 6.599], [2.535, 6.255, 1.661], [6.301, 7.753, 1.626]]}}, "structure_relaxed_by_dft": {"cubic_cell_side_angstrom": 8.575, "positions_angstrom": {"C": [[0.775, 1.884, 7.427], [4.547, 8.164, 1.851], [3.362, 2.298, 0.431], [5.938, 7.096, 4.685], [4.627, 2.06, 1.462], [6.834, 3.814, 0.953], [2.429, 3.405, 4.71], [7.154, 2.337, 4.514], [1.554, 7.796, 1.18], [2.56, 8.053, 4.939], [6.392, 3.176, 6.501], [6.296, 5.898, 5.519], [6.875, 2.372, 0.339], [7.607, 2.661, 3.1], [4.721, 6.467, 3.641], [4.946, 0.757, 8.167], [5.828, 8.443, 7.215], [6.379, 4.667, 4.635], [3.844, 5.914, 5.82], [0.415, 3.409, 3.352], [3.238, 7.265, 5.828], [0.871, 1.406, 4.638], [4.906, 3.215, 2.392], [3.112, 1.258, 3.139], [5.855, 4.854, 0.273], [3.871, 4.192, 1.757], [3.159, 7.587, 7.221], [2.669, 4.773, 3.989], [5.227, 5.896, 6.57], [5.572, 5.94, 2.51], [6.852, 0.157, 2.989], [4.782, 5.298, 1.315], [7.047, 2.507, 7.443], [3.693, 7.297, 2.823], [4.155, 7.164, 8.233], [7.282, 7.747, 4.081], [1.506, 3.347, 2.295], [1.278, 3.324, 7.002], [0.73, 2.011, 0.398], [0.766, 7.927, 7.165], [2.555, 0.187, 0.528], [3.634, 1.519, 5.388], [1.403, 5.588, 4.178], [7.928, 1.296, 2.499], [6.427, 3.598, 2.374], [7.281, 0.164, 7.521], [8.188, 4.495, 1.132], [1.938, 1.832, 2.369], [7.983, 1.59, 6.877], [5.061, 4.658, 7.449], [0.256, 4.806, 3.635], [1.01, 2.923, 4.621], [4.027, 5.329, 4.481], [3.782, 5.954, 0.372], [1.291, 8.212, 2.698], [5.511, 6.98, 7.632], [7.716, 0.021, 0.362], [0.369, 5.158, 5.136], [2.588, 4.49, 2.506], [2.618, 3.54, 6.247], [4.45, 0.932, 2.462], [4.055, 8.346, 0.533], [0.276, 3.753, 5.698], [5.039, 0.84, 4.965], [5.535, 0.828, 3.466], [8.017, 1.384, 0.946], [0.784, 1.015, 3.036], [2.126, 1.55, 0.948], [0.798, 3.519, 0.943], [2.715, 0.377, 7.635], [6.446, 6.273, 0.048], [2.935, 5.004, 6.665], [5.008, 3.536, 6.361], [4.965, 4.143, 4.784], [5.87, 8.425, 5.656], [3.704, 4.808, 7.958], [7.242, 3.551, 5.363], [3.408, 2.324, 4.21], [8.018, 1.302, 5.306], [5.618, 1.683, 0.506], [7.987, 5.351, 2.557], [6.583, 4.943, 3.058], [2.683, 8.239, 3.473], [1.655, 4.081, 8.47], [5.742, 1.968, 4.323], [4.726, 2.972, 3.893], [3.156, 3.77, 0.303], [0.37, 7.697, 0.193], [7.435, 8.519, 5.337], [3.81, 2.507, 6.528], [3.725, 1.574, 7.714], [2.047, 0.759, 5.481], [1.536, 0.652, 6.905], [7.997, 7.855, 6.579]], "Si": [[1.711, 6.25, 7.293], [8.236, 5.913, 8.543], [0.223, 6.879, 3.353], [7.902, 6.064, 6.332], [2.557, 6.248, 1.67], [6.325, 7.514, 1.602]]}}, "run_times": ["melt and quenches on learned NEPs in LAMMPS, and an anneal on PET-MAD-S 1.6, 6 runs (100 atoms): 3,885 to 5,784 s each on 4 vCPUs (AMD EPYC, Intel Xeon).", "r²SCAN+rVV10 relaxation in VASP, 6 runs (100 atoms): 292 to 702 s each on 16 vCPUs (AMD EPYC, Intel Xeon).", "r²SCAN response to a field in VASP, 4 runs (100 atoms): 321 to 1,053 s each on 16 vCPUs (AMD EPYC, Intel Xeon).", "r²SCAN+rVV10 force constants in VASP, 2 runs (100 atoms): 371 to 412 s each on 16 vCPUs (AMD EPYC).", "r²SCAN+rVV10 elastic constants in VASP, 5 runs (100 atoms): 299 to 477 s each on 16 vCPUs (AMD EPYC, Intel Xeon).", "HSE06 levels in VASP, 4 runs (100 atoms): 38 to 66 s each on 16 vCPUs (AMD EPYC, Intel Xeon).", "r²SCAN optical spectrum in VASP, 4 runs (100 atoms): 122 to 205 s each on 16 vCPUs (AMD EPYC, Intel Xeon).", "r²SCAN+rVV10 force constants in VASP, with no result, 2 runs: 285 to 321 s each on 16 vCPUs (AMD EPYC).", "r²SCAN+rVV10 elastic constants in VASP, with no result: 286 s on 16 vCPUs (AMD EPYC)."]}